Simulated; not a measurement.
{"formula": "C3H3O3N2Br", "space_group": "P2_1/m", "property": "relaxed structure and formation energy", "method": {"name": "r²SCAN+rVV10", "program": "dft", "known_error": "On molecular and organic crystals with hydrogen in our tests, none with a Hubbard U, it put 14 formation energies 0.1 eV per atom below their measured enthalpies, and made volumes 5% too small, on average. Its competing phases and elements may have used any of our builds. Put on one zero, their energies agreed within 0.13 meV per atom in nine of ten, but about one magnetic run in fifty ended in another state."}, "notes": ["The hull is built from a list of measured and predicted phases of these elements, in the same method. Most of those were relaxed by a learned potential and then loosely by DFT, which in a few left the potential's cell as it was.", "The formation energy leaves out zero-point energy, which matters with so much hydrogen.", "The cohesive energy is relative to free atoms, and not to free molecules.", "An organic compound can lie far above the hull and still keep, since its bonds change only over high barriers.", "A label such as C1 counts that element's sites, in the structure's order.", "The formation energy is relative to graphite, H₂ molecules, O₂ molecules, N₂ molecules and solid Br₂.", "In a crystal of molecules, the gap in r²SCAN+rVV10 was typically 35 to 45% narrower than by G₀W₀ in our tests."], "values": {"formation_energy_eV_per_atom": -0.079, "energy_above_hull_meV_per_atom": 672, "cohesive_energy_eV_per_atom": 4.22, "band_gap_eV": 3.26, "gap_is_direct": true, "least_direct_gap_eV": 3.26, "density_g_per_cm3": 2.36, "volume_Å3_per_atom": 11.42, "magnetic_order": "none", "dimensions_of_bonding": 0, "is_polar": false, "nearest_neighbours_Å": {"C–H": 1.08, "O–N": 1.21, "C–N": 1.31, "C–O": 1.31, "C–Br": 1.84}, "neighbours": {"C1": "3 H (1 at 1.08 and 2 at 1.09 Å) and 1 O at 1.45 Å", "C2": "1 N at 1.33 Å, 1 C at 1.42 Å (N–C–C 107°) and 1 Br at 1.84 Å", "C3": "1 N at 1.31 Å, 1 O at 1.31 Å and 1 C at 1.42 Å", "H1 and H2": "1 C at 1.08 to 1.09 Å", "O1": "1 N at 1.21 Å", "O2": "2 N at 1.38 and 1.46 Å (108° apart)", "O3": "2 C at 1.31 and 1.45 Å (114° apart)", "N1": "2 O at 1.21 and 1.46 Å and 1 C at 1.33 Å", "N2": "1 C at 1.31 Å and 1 O at 1.38 Å (C–N–O 107°)", "Br": "1 C at 1.84 Å"}, "lowest_mixture_of_other_formulas": [{"formula": "CO2", "space_group": "Pa-3", "share_of_atoms": 0.375, "formation_energy_eV_per_atom": -1.384, "structure_is_from": "the Materials Project"}, {"formula": "NH4Br", "space_group": "P-43m", "share_of_atoms": 0.312, "formation_energy_eV_per_atom": -0.6, "structure_is_from": "the Materials Project"}, {"formula": "C", "share_of_atoms": 0.125}, {"formula": "N2", "space_group": "P4_2/mnm", "share_of_atoms": 0.104, "formation_energy_eV_per_atom": -0.047, "structure_is_from": "the Materials Project"}, {"formula": "NH4Br3", "space_group": "Pnma", "share_of_atoms": 0.083, "formation_energy_eV_per_atom": -0.467, "structure_is_by_analogy": true}], "energy_above_that_mixture_meV_per_atom": 672}, "structure": {"cell": {"a": 6.731, "b": 6.112, "c": 6.959, "beta": 106.7}, "sites": [["C", "2e", 0.0471, 0.25, 0.2123], ["C", "2e", 0.5998, 0.25, 0.7608], ["C", "2e", 0.7365, 0.25, 0.9587], ["H", "2e", 0.2109, 0.25, 0.2223], ["H", "4f", 0.0056, 0.1034, 0.2814], ["O", "2e", 0.2348, 0.25, 0.6601], ["O", "2e", 0.4271, 0.25, 0.9903], ["O", "2e", 0.9394, 0.25, 0.9994], ["N", "2e", 0.4079, 0.25, 0.7764], ["N", "2e", 0.6354, 0.25, 0.0938], ["Br", "2e", 0.6554, 0.25, 0.5166]], "relaxed_in": "r²SCAN+rVV10", "before_relaxation": {"source": "a measured one from the Crystallography Open Database", "space_group": "P2_1", "cell": {"a": 6.849, "b": 6.272, "c": 7.042, "beta": 106.9}, "sites": [["C", "2a", 0.0349, 0, 0.2129], ["C", "2a", 0.2749, 0.493, 0.0379], ["C", "2a", 0.4086, 0.501, 0.2371], ["H", "2a", 0.0058, 0.1313, 0.2692], ["H", "2a", 0.0092, 0.3822, 0.7226], ["H", "2a", 0.179, 0.9891, 0.2314], ["O", "2a", 0.0732, 0.4957, 0.9989], ["O", "2a", 0.2299, 0.9979, 0.6588], ["O", "2a", 0.4166, 0.9972, 0.9867], ["N", "2a", 0.3743, 0.495, 0.9054], ["N", "2a", 0.4021, 0.996, 0.7777], ["Br", "2a", 0.351, 0.4961, 0.4774]]}}, "measured": ["The calculation began from the structure of COD 4038248 (Matsubara et al., The Journal of organic chemistry, 2020, doi:10.1021/acs.joc.0c00326)."], "notes_on_the_results": {"notes": ["DFT reaches this structure both by itself and after a learned potential has taken the relaxation's first steps. No distortion of lower symmetry was looked for, except any that an order of spins or orbitals brings, so the crystal may be unstable against one.", "Its volume ends 5% smaller than in the measured structure from which it began. The calculation leaves out thermal and zero-point expansion.", "The crystal's relaxation began in space group P2_1 with 24 atoms in the primitive cell, and ended within 0.03 Å of the higher symmetry of space group P2_1/m.", "The strongest bonds, judged by their lengths, form separate C₃H₃O₃N₂Br groups, and the shortest contact between those is H–O at 2.46 Å. Between atoms other than H it is N–Br at 2.91 Å.", "No other structure of this formula was found to lie lower.", "No moments survive from a start with parallel spins.", "The band gap is direct, at the zone-boundary point k = (0.5, 0, −0.5). Here k is in the reciprocal axes of the conventional cell."]}, "run_times": {"relaxation_and_ground_state": ["The learned potential PET-MAD, first guess at the structure, which DFT may not use (24 atoms): 20 s on 4 vCPUs (AMD EPYC).", "r²SCAN+rVV10 single point, 2 runs (24 atoms, 36 k-points, spin-polarised): 9 to 11 s each on 16 vCPUs (AMD EPYC).", "r²SCAN+rVV10 relaxation, 4 runs (24 atoms): from 12 s (150 k-points, 2 steps) to 17 s (36 k-points, 13 steps) on 16 vCPUs, summing to 58 s.", "r²SCAN+rVV10 single point with band energies (24 atoms, 36 k-points, bands at 101 k-points): 12 s on 16 vCPUs (AMD EPYC).", "r²SCAN+rVV10 single point with band energies (24 atoms, 36 k-points, bands at 5 k-points): 11 s on 4 vCPUs (Intel Xeon).", "Together these used 26 vCPU-minutes."]}}